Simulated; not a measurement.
{"formula": "VFe14Ga", "space_group": "Cmmm", "property": "magnetic moments under pressure", "method": {"name": "r²SCAN, from cells of slightly less and more volume with the shape and atoms relaxed, at 0 K", "program": "dft", "known_error": "In our tests of r²SCAN on three strongly magnetic metals, the net moment's fall with pressure was within 12% of the measured one in two of them, but three times too small in YFe₂, and in 29 crystals whose d ln m/d ln V was 1 or more, another meta-GGA found no magnetic order in half, and typically differed by a factor of two in the rest."}, "notes": ["The remaining notes are on the crystal's structure and ground state.", "r²SCAN puts the magnetic metals Cr, Fe and Co too low in energy beside many of their compounds, so one that has been made can seem unstable, most of all where that element is among its competing phases.", "r²SCAN can give a metal moments that are too large, or that the real one lacks, and can choose the wrong order."], "structure": {"cell": {"a": 5.825, "b": 8.094, "c": 8.091}, "sites": [["V", "2a", 0, 0, 0], ["Fe", "2c", 0.5, 0, 0.5], ["Fe", "2d", 0, 0, 0.5], ["Fe", "4e", 0.25, 0.25, 0], ["Fe", "4f", 0.25, 0.25, 0.5], ["Fe", "8n", 0, 0.2524, 0.2501], ["Fe", "8o", 0.2464, 0, 0.2543], ["Ga", "2b", 0.5, 0, 0]], "relaxed_in": "r²SCAN", "starting_structure": "a calculated one from the Alexandria database"}, "values": {"log_moment_slope_with_log_volume": 0.69, "hydrostatic_bulk_modulus_GPa": 166}, "ground_state": {"method": "r²SCAN", "program": "dft", "energy_above_hull_meV_per_atom": 11, "magnetic_order": "ferrimagnetic"}, "notes_on_the_results": {"notes": ["With 2% less and more volume (steps of 0.02 in ln V), and the shape and atoms relaxed, in the same magnetic order, the pressure changes by +3.46 and −3.19 GPa, which is a bulk modulus of 166 GPa. Each 1% of volume changes a by 0.35%, b by 0.32% and c by 0.32%.", "The integral of the spin density's size, which is 2.66 μB per atom, changes by −1.41% when squeezed and by +1.36% when stretched, so d ln m/d ln V is 0.69. The net moment changes by −0.337 and +0.308 μB per formula unit."]}, "run_times": {"this_property": ["r²SCAN relaxation in a fixed cell, 8 runs (16 atoms, 500 k-points, spin-polarised): from 31 s (3 steps) to 1.9 min (2 steps) on 16 vCPUs, summing to 9.9 min."]}}